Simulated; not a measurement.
{"formula": "CaGa2O4", "space_group": "Pnma", "property": "quasiparticle band gap", "method": {"name": "G₀W₀ from r²SCAN, without phonons or spin–orbit coupling, but for the values that name the coupling", "program": "dft", "known_error": "In our tests on 25 oxides such as SnO₂, CaO and LaAlO₃, G₀W₀ from r²SCAN missed 12 measured band gaps by 0.4 eV on average, either way, and lay 0.3 above 13 edges of absorption."}, "notes": ["For the gap with spin–orbit coupling, each band edge is moved as the coupling moves it in r²SCAN.", "Excitons absorb light below this gap: by some tens of meV in a covalent semiconductor, by up to several tenths of an eV in an oxide, and by 1 to 4 eV where molecular ions or separate groups, such as NO₂⁻ or VO₄³⁻, hold them.", "The DFT code gives the quasiparticle levels, and our own scripts extrapolate them in plane waves and k-points and interpolate them onto a denser mesh of k-points.", "Coordinates of k are in the reciprocal axes of the conventional cell.", "The remaining notes are on the crystal's structure and ground state.", "A real form can lie above another if it is made at high pressure or temperature. DFT can also misrank two forms, as r²SCAN puts rutile above anatase, and hcp Co above bcc."], "structure": {"cell": {"a": 9.115, "b": 2.984, "c": 10.565}, "sites": [["Ca", "4c", 0.2426, 0.25, 0.1547], ["Ga", "4c", 0.0645, 0.25, 0.3885], ["Ga", "4c", 0.0821, 0.25, 0.8959], ["O", "4c", 0.0818, 0.25, 0.5721], ["O", "4c", 0.2958, 0.25, 0.8394], ["O", "4c", 0.3824, 0.25, 0.5222], ["O", "4c", 0.4732, 0.25, 0.2836]], "relaxed_in": "r²SCAN", "starting_structure": "a calculated one from the Materials Project"}, "values": {"band_gap_eV": 5.7, "gap_type": "indirect", "valence_top_at": "near k = (0.5, 0.15, 0.5)", "conduction_bottom_at": "Γ", "least_direct_gap_eV": 5.84, "least_direct_gap_at": "Γ", "numerical_error_eV": 0.07, "quasiparticle_weight_at_valence_top": 0.79, "quasiparticle_weight_at_conduction_bottom": 0.84, "gap_between_the_same_states_in_r²SCAN_eV": 4.06, "gap_between_the_same_states_with_bare_exchange_eV": 13.5, "band_gap_with_spin_orbit_eV": 5.7, "least_direct_gap_with_spin_orbit_eV": 5.84}, "ground_state": {"method": "r²SCAN", "program": "dft", "energy_above_hull_meV_per_atom": 8, "band_gap_eV": 4.06, "magnetic_order": "none"}, "notes_on_the_results": {"notes": ["On 24 k-points, with the screening and the empty bands cut off at 100 eV, G₀W₀'s gap is an unconverged 5.41 eV. Extrapolating the mesh, from 10 and 24 points, changes that by −0.01 eV. Extrapolating the basis, by runs with harder PAW files and cutoffs of up to 260 eV on a coarser mesh, and by a remainder that is fitted to higher cutoffs in small cells, changes it by +0.29 eV. The numerical error is about ±0.07 eV, mostly from the basis.", "Spin–orbit coupling changes r²SCAN's gap by under 0.02 eV.", "The remaining notes are on the crystal's structure and ground state.", "The crystal lies 8 meV per atom above another structure of this formula, a measured one (COD 2002270) in space group Pna2_1."]}, "run_times": {"this_property": ["G₀W₀@r²SCAN quasiparticle energies with their ground state, 3 runs (28 atoms): from 20 s (3 k-points, 772 bands, 100 eV screening cutoff) to 62 s (10 k-points, 772 bands, 100 eV screening cutoff) on 4 vCPUs (AMD EPYC), summing to 2.0 min.", "G₀W₀@r²SCAN quasiparticle energies with their ground state, 3 runs (28 atoms): from 23 s (3 k-points, 1,535 bands, 165 eV screening cutoff) to 68 s (3 k-points, 2,887 bands, 260 eV screening cutoff) on 16 vCPUs (AMD EPYC), summing to 2.5 min.", "r²SCAN single point with band energies, 2 runs (28 atoms, 40 k-points): 15 s (bands at 9 k-points) and 16 s (bands at 1 k-point) on 4 vCPUs (AMD EPYC).", "r²SCAN+SOC single point with band energies (28 atoms, 40 k-points, with a search for the band edges over many further k-points): 33 s on 16 vCPUs (AMD EPYC).", "Together these used 59 vCPU-minutes."]}}